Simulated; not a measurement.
{"formula": "PdP4F12", "space_group": "I-43m", "property": "spin–orbit splittings at the band edges", "method": {"name": "r²SCAN with spin–orbit coupling", "program": "dft", "known_error": "In our tests on 11 semiconductors with no atom heavier than tellurium, r²SCAN's split-off energies were typically 5% under the measured ones (in Carrier and Wei, arXiv:cond-mat/0403409), while its gaps are usually too narrow, and its spin splittings have had only one test against measurement (Sakano et al., arXiv:1205.3005)."}, "notes": ["The bands, and so the gap, were made self-consistent with spin–orbit coupling, with no atom moved.", "The remaining notes are on the crystal's structure and ground state.", "In a crystal of molecules, the gap in r²SCAN+rVV10 was typically 35 to 45% narrower than by G₀W₀ in our tests."], "structure": {"cell": {"a": 8.06}, "sites": [["Pd", "2a", 0, 0, 0], ["P", "8c", 0.1615, 0.1615, 0.1615], ["F", "24g", 0.1478, 0.1478, 0.3544]], "relaxed_in": "r²SCAN+rVV10", "starting_structure": "a calculated one, made by putting other elements into a structure from the Materials Project or the Crystallography Open Database and relaxing it with the learned potential PET-OMat"}, "values": {"r²SCAN_gap_without_the_coupling_eV": 5.07, "r²SCAN_gap_with_the_coupling_eV": 5.06, "valence_top_at": "N", "conduction_bottom_at": "N", "valence_spin_splitting_meV": 0, "valence_spin_splitting_coefficient_α_eV_Å": "under 0.05", "conduction_spin_splitting_meV": 0, "conduction_spin_splitting_coefficient_α_eV_Å": "under 0.05"}, "ground_state": {"method": "r²SCAN+rVV10", "program": "dft", "energy_above_hull_meV_per_atom": 13, "magnetic_order": "none"}, "notes_on_the_results": {"notes": ["Without the coupling, neither edge is a threefold level that lies clear of the other bands, so no split-off energy is given.", "Spins at the valence edge: the band's two branches lie within 1 meV of each other. Near N they have no splitting that is linear in k, or one with a coefficient under 0.05 eV Å. The fit gives about 0.006, which is too small to be resolved here.", "Spins at the conduction edge: the band's two branches lie within 1 meV of each other. Near N they have no splitting that is linear in k, or one with a coefficient under 0.05 eV Å. The fit gives about 0.012, which is too small to be resolved here."]}, "run_times": {"this_property": ["r²SCAN single point, 2 runs (17 atoms): 6 s (32 k-points) and 9 s (6×6×6 k-mesh) on 4 vCPUs (Intel Xeon).", "r²SCAN single point with band energies, 2 runs (17 atoms, 32 k-points): 7 s (bands at 11 k-points) and 8 s (bands at 19 k-points) on 4 vCPUs.", "r²SCAN+SOC single point with band energies (17 atoms, 32 k-points, with a search for the band edges over many further k-points): 25 s on 16 vCPUs (Intel Xeon).", "Together these used 8.7 vCPU-minutes."]}}